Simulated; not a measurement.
{"formula": "UNi2Si2", "space_group": "I4/mmm", "property": "plasma frequency and Fermi velocity", "method": {"name": "r²SCAN", "program": "The DFT code and BoltzTraP2 26.3.1", "known_error": "In our tests on 28 metals, its plasma frequencies missed the measured ones by 13% in the median and were mostly too high, most of all in the magnets Fe and FeSn, at 1.7 and 2.6 times the measured."}, "notes": ["BoltzTraP2 interpolated the bands from 135 irreducible k-points. The sums over the Fermi surface are at 300 K, without spin–orbit coupling. The plasma frequency is Drude's, unscreened. All electrons are taken to have one mean free path λ, which isn't calculated. Correlations that make electrons heavier are left out.", "In reality an actinide's 5f bands are much changed by spin–orbit coupling and by correlation, which are left out, so these figures are only a rough guide wherever those bands reach the Fermi level.", "These are the figures of the magnetic order that is given, and can change much with that order.", "The remaining notes are on the crystal's structure and ground state.", "A partly filled 5f shell has several states in r²SCAN, and a calculation can end in one that is up to 0.1 eV per atom above the lowest, with another gap and another ranking of the magnetic orders. In our tests, r²SCAN's volumes for metals with moments on uranium ran from 4% too small to 7% too large.", "DFT can miss strong correlation in the 5f bands of uranium, so the real states at the Fermi level may be quite different.", "r²SCAN can give a metal moments that are too large, or that the real one lacks, and can choose the wrong order."], "caution": "The crystal's structure or ground state is in some doubt; see the notes after the results.", "values": {"plasma_frequency_eV": 3.34, "rms_fermi_velocity_1e5_m_per_s": 3.34, "resistivity_times_mean_free_path_1e-16_ohm_m2": 16.7, "lowest_plasma_frequency_eV": 2.45, "highest_plasma_frequency_eV": 3.7, "resistivity_times_mean_free_path_along_best_axis_1e-16_ohm_m2": 13.4, "resistivity_times_mean_free_path_along_worst_axis_1e-16_ohm_m2": 32.7}, "structure": {"cell": {"a": 4.009, "c": 9.295}, "sites": [["U", "2a", 0, 0, 0], ["Ni", "4d", 0, 0.5, 0.25], ["Si", "4e", 0, 0, 0.3719]], "relaxed_in": "r²SCAN", "starting_structure": "a measured one from the Crystallography Open Database"}, "ground_state": {"method": "r²SCAN", "program": "dft", "energy_above_hull_meV_per_atom": 0, "magnetic_order": "antiferromagnetic"}, "notes_on_the_results": {"notes": ["The plasma frequency is 3.70 eV in the ab plane and 2.45 along c, with a root mean square of 3.34. On their own k-mesh, these sums have 0.57 states per eV and atom at the Fermi level.", "The resistivity times λ is 13.4 × 10⁻¹⁶ Ω m² in the ab plane and 32.7 along c, with a harmonic mean of 16.7.", "The remaining notes are on the crystal's structure and ground state.", "The ground state's moments on uranium are the spins alone, without the orbital moments that spin–orbit coupling brings. The real moments on uranium, and their order, may be quite different, and in many such metals they vanish."]}, "run_times": {"this_property": ["r²SCAN single point with band energies, 3 runs (10 atoms, 576 k-points, spin-polarised): from 23 s (bands at 60 k-points) to 40 s (bands at 320 k-points) on 16 vCPUs (AMD EPYC), summing to 92 s.", "BoltzTraP2, band interpolation and Boltzmann transport, 2 runs (10 atoms, 12 bands): 6 s (60 irreducible k-points) and 6 s (135 irreducible k-points) on 4 vCPUs (AMD EPYC).", "Together these used 25 vCPU-minutes."]}}